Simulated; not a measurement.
{"formula": "C16H16I2O14Zn2", "space_group": "C2", "property": "Seebeck coefficient against doping and temperature", "of": {"carriers": "holes"}, "method": {"name": "Boltzmann equation at a constant relaxation time, on r²SCAN's bands with spin–orbit coupling and without rVV10", "program": "The DFT code and BoltzTraP2 26.3.1", "known_error": "In our only tests with gaps over 1 eV in r²SCAN, on three oxides and TiCoSb, whose gaps reach 2.2 eV, it fell short of all 14 measured coefficients, typically by a third. Our checks add no k-points between the lines that a note describes, so a value can occasionally be off by several times what they show, above all where many bands cross near an edge, as in a supercell."}, "notes": ["Each mass is that of one parabolic band with as many holes and the same conductivity or Seebeck coefficient.", "The values without an axis are for grains of all orientations side by side. In so low a symmetry the axes are the conductivity's principal ones, which are found anew at each doping and temperature.", "While one sign of carrier conducts, the coefficient depends on how the relaxation time changes with energy, and not on its length. The second set of values has scattering in proportion to the density of states, which in doped crystals missed measurements by more, nearly always falling short, and sometimes had the wrong sign.", "The highest power factor is sought among the dopings of 10¹⁷ to 10²¹ per cm³ that give the coefficient the carriers' own sign, and leave the Fermi level within 0.5 eV of the gap.", "Doping only moves the Fermi level in the static crystal's bands, which is crude at 10²¹ per cm³. Phonon drag and polarons are left out, and whether the crystal can be so doped or so heated isn't calculated.", "The remaining notes are on the crystal's structure and ground state.", "The gap in r²SCAN+rVV10 is typically 20 to 30% too narrow, by our tests."], "caution": "Some of these results are doubtful; see the notes after them.", "values": {"net_doping_per_cm3": [1e+18, 1e+19, 1e+20, 1e+21], "seebeck_coefficient_microvolt_per_K": {"300 K": [672, 474, 275, 67], "600 K": [703, 504, 304, 92], "900 K": [723, 524, 325, 118]}, "seebeck_coefficient_with_scattering_by_density_of_states_microvolt_per_K": {"300 K": [652, 454, 256, 50], "600 K": [689, 491, 291, 79], "900 K": [713, 514, 315, 108]}, "seebeck_coefficient_by_axis_microvolt_per_K": {"best conducting": {"300 K": [678, 480, 280, 65], "600 K": [702, 504, 304, 89], "900 K": [720, 521, 322, 112]}, "second": {"300 K": [670, 471, 273, 71], "600 K": [703, 504, 305, 93], "900 K": [722, 524, 324, 116]}, "third": {"300 K": [649, 450, 253, 65], "600 K": [704, 506, 308, 110], "900 K": [748, 549, 351, 160]}}, "conductivity_over_relaxation_time_1e18_per_ohm_m_s": {"300 K": [0.004, 0.04, 0.39, 3.0], "600 K": [0.0026, 0.026, 0.25, 1.9], "900 K": [0.0017, 0.017, 0.17, 1.3]}, "conductivity_over_relaxation_time_by_axis_1e18_per_ohm_m_s": {"best conducting": {"300 K": [0.0067, 0.067, 0.66, 5.3], "600 K": [0.0044, 0.044, 0.43, 3.3], "900 K": [0.0029, 0.029, 0.29, 2.2]}, "second": {"300 K": [0.0041, 0.041, 0.4, 3.1], "600 K": [0.0027, 0.027, 0.26, 2.0], "900 K": [0.0018, 0.018, 0.17, 1.4]}, "third": {"300 K": [0.0011, 0.011, 0.1, 0.67], "600 K": [0.00064, 0.0064, 0.062, 0.46], "900 K": [0.00046, 0.0046, 0.045, 0.37]}}, "fermi_level_below_the_valence_band_top_eV": {"300 K": [-0.15, -0.09, -0.03, 0.06], "600 K": [-0.35, -0.23, -0.11, 0.03], "900 K": [-0.56, -0.38, -0.2, 0.0]}, "conductivity_mass_in_electron_masses": {"300 K": [7.1, 7.1, 7.2, 9.3], "600 K": [11, 11, 11, 15], "900 K": [16, 16, 17, 21]}, "seebeck_mass_in_electron_masses": {"300 K": [4.0, 4.0, 3.9, 2.3], "600 K": [2.5, 2.5, 2.4, 1.6], "900 K": [2.0, 2.0, 1.9, 1.5]}, "highest_power_factor_over_relaxation_time_1e10_W_per_m_K2_s": {"300 K": 3.6, "600 K": 3.0, "900 K": 2.6}, "doping_at_that_power_factor_per_cm3": {"300 K": 3e+20, "600 K": 3e+20, "900 K": 4e+20}, "seebeck_coefficient_at_that_power_factor_microvolt_per_K": {"300 K": 191, "600 K": 198, "900 K": 203}, "gap_of_these_bands_eV": 3.41}, "structure": {"cell": {"a": 10.79, "b": 9.592, "c": 11.205, "beta": 98.89}, "sites": [["Zn", "2a", 0, 0.0063, 0], ["Zn", "2a", 0, 0.4265, 0], ["H", "4c", 0.0567, 0.8098, 0.3663], ["H", "4c", 0.1052, 0.1, 0.7731], ["H", "4c", 0.1141, 0.6718, 0.0384], ["H", "4c", 0.147, 0.3261, 0.8503], ["H", "4c", 0.1706, 0.5891, 0.1523], ["H", "4c", 0.1624, 0.1868, 0.6785], ["H", "4c", 0.1752, 0.0171, 0.3066], ["H", "4c", 0.2142, 0.455, 0.9213], ["C", "4c", 0.0268, 0.7453, 0.6463], ["C", "4c", 0.0452, 0.6505, 0.5568], ["C", "4c", 0.0835, 0.8517, 0.8486], ["C", "4c", 0.1126, 0.7583, 0.7518], ["C", "4c", 0.1522, 0.5667, 0.5763], ["C", "4c", 0.1756, 0.1978, 0.1273], ["C", "4c", 0.2214, 0.6775, 0.7673], ["C", "4c", 0.2407, 0.5805, 0.6797], ["O", "4c", 0.0127, 0.9575, 0.8209], ["O", "4c", 0.0956, 0.5969, 0.0924], ["O", "4c", 0.1076, 0.3019, 0.1313], ["O", "4c", 0.133, 0.4152, 0.8886], ["O", "4c", 0.1254, 0.8254, 0.9572], ["O", "4c", 0.1692, 0.1697, 0.764], ["O", "4c", 0.1621, 0.1032, 0.0469], ["I", "4c", 0.1813, 0.4178, 0.4461]], "relaxed_in": "r²SCAN+rVV10", "starting_structure": "a measured one from the Crystallography Open Database"}, "ground_state": {"method": "r²SCAN+rVV10", "program": "dft", "energy_above_hull_meV_per_atom": 155, "magnetic_order": "none"}, "notes_on_the_results": {"notes": ["The holes are so heavy that they may hop rather than move in bands, which the calculation assumes.", "The bands have a gap of 3.41 eV, against a gap of 3.49 eV without spin–orbit coupling.", "Within 0.3 eV of their top, the valence bands have maxima at the zone-boundary point k = (0, 0, 0.5) (one valley), at the zone-boundary point k = (0.5, 0.5, 0) (one valley, in one spin–orbit branch, 0.20 eV lower), at the zone-boundary point k = (1, 0, 0) (one valley, in one spin–orbit branch, 0.22 eV lower) and at Γ (one valley, in one spin–orbit branch, 0.25 eV lower). Here k is in the reciprocal axes of the conventional cell. Valleys with a barrier of under 15 meV between them count as one. Where the coupling parts the spins, a valley that is named for a point may lie beside it. Where two bands cross, the interpolation can make the crossing look like a valley.", "The sums count the calculated bands' states within 1.2 eV of the band edges, with BoltzTraP2's limit on the Fermi function's argument (fd._FD_XMAX) set to 60. For the second set, our script finds the mean squared velocity at each energy in bins of 0.005 meV, on up to eight randomly shifted k-meshes.", "BoltzTraP2 interpolated the bands from 93 k-points that symmetry leaves distinct, and misses further points near the edges by about 1 meV. The crystal's lattice planes lie up to 11.1 Å apart, so each k-point near a band edge was put on a line of 12 across the zone, at right angles to those planes. As a check, the sums were repeated with lines of half as many, and with a Fourier series that is smoother from one line to the next, each time with other random shifts. That changes the given tables of Seebeck coefficients and conductivities by 5% or less, with a coefficient's size taken as at least 86 μV/K and at most 500."]}, "run_times": {"this_property": ["r²SCAN single point (50 atoms, 16 k-points): 30 s on 4 vCPUs (AMD EPYC).", "r²SCAN single point (50 atoms, 75 k-points): 32 s on 16 vCPUs (AMD EPYC).", "r²SCAN single point with band energies, 2 runs (50 atoms, 16 k-points): 25 s (bands at 28 k-points) and 41 s (bands at 55 k-points) on 16 vCPUs (AMD EPYC).", "r²SCAN+SOC single point with band energies, 2 runs (50 atoms, 16 k-points): 47 s (bands at 24 k-points) and 2.8 min (bands at 40 k-points) on 16 vCPUs (Intel Xeon).", "r²SCAN+SOC single point with band energies (50 atoms, 16 k-points, bands at 75 k-points): 6.5 min on 16 vCPUs (Intel Xeon).", "BoltzTraP2, band interpolation and Boltzmann transport, 3 runs (50 atoms, 32 bands): from 29 s to 32 s (both of those: 93 irreducible k-points) on 4 vCPUs (AMD EPYC), summing to 92 s.", "BoltzTraP2, band interpolation and search for valleys (50 atoms, 32 bands, 24 irreducible k-points): 2 s on 4 vCPUs (Intel Xeon).", "Together these used 3.3 vCPU-hours."]}}